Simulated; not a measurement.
{"formula": "KSb2O4(PO4)", "space_group": "C2/c", "property": "Bader charges", "method": {"name": "r²SCAN, with Bader's analysis of the density", "program": "our DFT code", "known_error": "In our tests on over 100 crystals, our DFT code's and VASP's mean charges of an element differed by 0.01 e in the median, and by about 0.3 e at most, in perchlorates, where our DFT code's match a calculation with all the electrons."}, "notes": ["Sites are numbered by element in the order of the structure's list, and are given only where an element's atoms differ by 0.05 e or more.", "A Bader charge is not an oxidation state: in a salt it's usually smaller, and in an alloy it also counts how the atoms share the space.", "Our own script averages the atoms' charges, and gives any maximum of the density on a bond between two like atoms of a non-metal or metalloid to those atoms.", "The values leave out spin–orbit coupling.", "The remaining notes are on the crystal's structure and ground state.", "The gap in r²SCAN is typically 20 to 30% too narrow, by our tests."], "values": {"mean_charges_e": {"K": 0.91, "Sb": 3.14, "P": 3.9, "O": -1.39}, "charges_of_unlike_sites_e": {"O1": -1.52, "O2": -1.5, "O3": -1.5, "O4": -1.28, "O5": -1.26, "O6": -1.25, "O7": -1.49, "O8": -1.29}, "mean_basin_volumes_Å3": {"K": 21.2, "Sb": 8.9, "P": 2.7, "O": 15.2}}, "structure": {"cell": {"a": 12.34, "b": 7.111, "c": 15.079, "beta": 95.82}, "sites": [["K", "8f", 0.0283, 0.1207, 0.3844], ["Sb", "8f", 0.1768, 0.3687, 0.937], ["Sb", "8f", 0.2483, 0.3728, 0.2533], ["P", "8f", 0.1011, 0.3872, 0.6061], ["O", "8f", 0.0149, 0.3672, 0.9381], ["O", "8f", 0.1111, 0.4495, 0.1736], ["O", "8f", 0.1278, 0.199, 0.6538], ["O", "8f", 0.1617, 0.1806, 0.8421], ["O", "8f", 0.166, 0.4222, 0.3548], ["O", "8f", 0.1667, 0.1668, 0.0284], ["O", "8f", 0.1757, 0.4212, 0.5322], ["O", "8f", 0.1843, 0.1218, 0.2473]], "relaxed_in": "r²SCAN", "starting_structure": "a calculated one from the Materials Project"}, "ground_state": {"method": "r²SCAN", "program": "our DFT code", "energy_above_hull_meV_per_atom": 0, "magnetic_order": "none"}, "notes_on_the_results": {"notes": ["The remaining notes are on the crystal's structure and ground state.", "The crystal's relaxation began in space group Cc with 48 atoms in the primitive cell, and ended within 0.03 Å of the higher symmetry of space group C2/c."]}, "run_times": {"this_property": ["Our DFT code, r²SCAN single point with Bader charges (48 atoms, 72 k-points): 33 s on 16 vCPUs (AMD EPYC)."]}}